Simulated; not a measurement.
{"formula": "PrMn4Al8", "space_group": "I4/mmm", "property": "magnetic moments under pressure", "method": {"name": "r²SCAN, from cells of slightly less and more volume with the shape and atoms relaxed, at 0 K", "program": "our DFT code", "known_error": "In our tests of r²SCAN on three strongly magnetic metals, the net moment's fall with pressure was within 12% of the measured one in two of them, but three times too small in YFe₂, and in 29 crystals whose d ln m/d ln V was 1 or more, another meta-GGA found no magnetic order in half, and typically differed by a factor of two in the rest; none of those tests used our PAW files with 4f in the core."}, "notes": ["The remaining notes are on the crystal's structure and ground state.", "Pr is calculated as trivalent, with its 4f electrons held in the core, so their moment and levels are left out. Its PAW file is pslibrary's, regenerated with an added f projector that was set by agreement with VASP.", "A non-collinear magnetic order, of which none was calculated, may be lower.", "r²SCAN can give a metal moments that are too large, or that the real one lacks, and can choose the wrong order."], "caution": "The crystal's structure or ground state is in some doubt; see the notes after the results.", "structure": {"cell": {"a": 8.999, "c": 5.128}, "sites": [["Pr", "2a", 0, 0, 0], ["Mn", "8f", 0.25, 0.25, 0.25], ["Al", "8i", 0.345, 0, 0], ["Al", "8j", 0.2753, 0.5, 0]], "relaxed_in": "r²SCAN", "starting_structure": "a calculated one from the Materials Project"}, "values": {"log_moment_slope_with_log_volume": 1.3, "hydrostatic_bulk_modulus_GPa": 90.9}, "ground_state": {"method": "r²SCAN", "program": "our DFT code", "energy_above_hull_meV_per_atom": 14, "magnetic_order_without_4f_moments": "antiferromagnetic"}, "notes_on_the_results": {"notes": ["With 2% less and more volume (steps of 0.02 in ln V), and the shape and atoms relaxed, in the same magnetic order, the pressure changes by +1.91 and −1.73 GPa, which is a bulk modulus of 90.9 GPa. Each 1% of volume changes a by 0.31% and c by 0.39%.", "The integral of the spin density's size, which is 1.06 μB per atom, changes by −2.63% when squeezed and by +2.59% when stretched, so d ln m/d ln V is 1.30.", "The remaining notes are on the crystal's structure and ground state.", "Against the structure on which the magnetic orders were first compared, the lowest one's relaxation strains the crystal by up to 2.0% and shifts atoms by up to 0.04 Å."]}, "run_times": {"this_property": ["Our DFT code, r²SCAN relaxation in a fixed cell, 5 runs (26 atoms, 250 k-points, spin-polarised): from 30 s (1 step) to 46 s (3 steps) on 16 vCPUs (AMD EPYC), summing to 3.2 min."]}}